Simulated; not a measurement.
{"formula": "Rb2Ag2USe4", "space_group": "C2/m", "property": "magnetic ground state among collinear orders", "method": {"name": "r²SCAN+rVV10", "program": "dft", "known_error": "On compounds of Ce, Yb and the actinides in our tests, it told rightly whether a magnet has a net moment or is an antiferromagnet in 29 of 41, and gave moments to 30 of 43 that have no magnetic order. Its competing phases and elements may have used any of our builds. Put on one zero, their energies agreed within 0.13 meV per atom in nine of ten, but about one magnetic run in fifty ended in another state."}, "notes": ["The moments are spins alone, and a site's is that within a sphere whose radius is about 0.4 of its atom's shortest bond.", "A label such as Se1 counts that element's sites, in the structure's order.", "A partly filled 5f shell has several states in r²SCAN, and a calculation can end in one that is up to 0.1 eV per atom above the lowest, with another gap and another ranking of the magnetic orders.", "The moments on uranium are the spins alone, without the orbital moment, which opposes the spin and is usually as large or larger. The real moments on uranium, and their order, may be quite different, or they may vanish.", "r²SCAN puts the filled 5f levels of uranium too high and the empty ones too low, so the real gap may be much wider than r²SCAN's."], "caution": "Some of these results are doubtful; see the notes after them.", "structure": {"cell": {"a": 15.422, "b": 4.264, "c": 8.097, "beta": 109.81}, "sites": [["Rb", "4i", 0.1341, 0, 0.5705], ["Ag", "4i", 0.3177, 0, 0.0165], ["U", "2a", 0, 0, 0], ["Se", "4i", 0.1923, 0, 0.1928], ["Se", "4i", 0.4889, 0, 0.2348]], "relaxed_in": "r²SCAN+rVV10", "starting_structure": "a calculated one from the Alexandria database"}, "values": {"magnetic_order": "antiferromagnetic", "kind_of_order_is_decided_in_this_method": true, "net_moment_μB_per_formula_unit": 0.0, "site_moments_μB": {"U": [2.04, -2.04], "Se1": [0.04, -0.04], "Se2": [0.04, -0.04]}, "list_of_orders": [{"order": "the ground state's order (spins opposed in none of the U–U pairs at 4.26 Å, all at 8.00 Å and all at 8.10 Å)", "energy_meV_per_magnetic_atom": -1.8}, {"order": "spins opposed in none of the U–U pairs at 4.26 Å, all at 8.00 Å and none at 8.10 Å", "energy_meV_per_magnetic_atom": -1.4}, {"order": "spins opposed in none of the U–U pairs at 4.26 Å, none at 8.00 Å and all at 8.10 Å", "energy_meV_per_magnetic_atom": -0.8}, {"order": "parallel spins", "energy_meV_per_magnetic_atom": 0}, {"order": "spins opposed in all of the U–U pairs at 4.26 Å, half at 8.00 Å and all at 8.10 Å", "energy_meV_per_magnetic_atom": 10.3}]}, "ground_state": {"method": "r²SCAN+rVV10", "program": "dft", "energy_above_hull_meV_per_atom": 0}, "notes_on_the_results": {"notes": ["By their coarse meshes of k-points, the list's energies can be several meV off.", "Spins are parallel out to 4.26 Å, and opposed in all of the U–U pairs at 8.00 Å and in all at 8.10 Å.", "This is the lowest state found from eight collinear starts. The list's distances and energies, per U, are from rougher runs with fewer k-points, on the structure relaxed from parallel spins. With the full k-points, and relaxed only where that promised a gain, this state lies 1.2 meV per U below parallel spins. Relaxing this order promised next to no gain, so its structure is the one to which the parallel start relaxed. The list leaves out further states, from +4.9 up.", "Its bands and formation energy have no values with spin–orbit coupling, since the further runs for that didn't find the crystal's gap again, even without the coupling.", "The sizes of their spin moments in μB with the coupling, and in brackets without it, are: U 1.88 (2.06)."]}}